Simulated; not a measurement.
{"formula": "AgTaO3", "space_group": "R-3c", "property": "point defect", "of": {"defect": "Ta vacancy"}, "method": {"name": "r²SCAN supercell at one k-point, searched from several starting structures in PBEsol, corrected for its size, and set against HSE06's band edges", "program": "VASP 6.6.1, with our DFT code for the band edges and the permittivity, and pydefect 0.10.1 for the correction"}, "notes": ["The remaining notes are on the crystal's structure and ground state.", "r²SCAN puts Cu's and Ag's filled d levels too high, so such a compound's gap is typically 0.8 to 1.5 eV too narrow, and can close."], "caution": "Some of these results are doubtful; see the notes after them.", "structure": {"cell": {"a": 5.522, "c": 13.763}, "sites": [["Ag", "6a", 0, 0, 0.25], ["Ta", "6b", 0, 0, 0], ["O", "18e", 0.442, 0, 0.25]], "relaxed_in": "r²SCAN", "starting_structure": "a calculated one from the Materials Project"}, "values": {"host_band_gap_eV": 3.37, "stable_charges": null, "transition_levels": [{"charges": "+3/-1", "above_valence_band_eV": null, "below_conduction_band_eV": null}, {"charges": "-1/-2", "above_valence_band_eV": null, "below_conduction_band_eV": null}, {"charges": "-2/-3", "above_valence_band_eV": null, "below_conduction_band_eV": null}, {"charges": "-3/-5", "above_valence_band_eV": null, "below_conduction_band_eV": null}], "formation_energy_with_fermi_level_at_valence_band_top_eV": {"+3": null, "-1": null, "-2": null, "-3": null, "-5": 10.72}, "formation_energy_with_fermi_level_in_mid_gap_eV": null, "growth_for_these_energies": {"chemical_potentials_from_elements_at_0_K_eV": {"Ta": -9.98}, "in_equilibrium_with": ["solid Ag₂Ta₄O₁₁ from the Materials Project", "solid Ag₃O from the Materials Project"]}, "unpaired_electrons": {"+3": 4, "-1": null, "-2": null, "-3": null, "-5": null}}, "ground_state": {"method": "r²SCAN", "program": "our DFT code", "energy_above_hull_meV_per_atom": 0, "magnetic_order": "none"}, "notes_on_the_results": {"notes": ["Charges from +3 to −5 were calculated, in a supercell of 60 atoms whose images lie 9.6 Å apart. There, at one mean-value k-point, away from Γ, VASP relaxed 65 defect structures with PBEsol, and then, with r²SCAN, the best at each charge that the defect held. A relaxation stops, often at its first step in the second functional, once it is predicted to gain under 4 meV more in the first or 8 meV in the second, and that gain is counted. One that runs out of steps may have up to 50 meV left. The size correction (after Kumagai and Oba) uses a static permittivity taken as over 200. In our DFT code's perturbation theory with r²SCAN a polar vibration is too near zero in frequency to fix the permittivity, and that vibration is taken as real and very soft.", "Aligned by the mean electrostatic potential, HSE06's valence-band top lies 0.84 eV below r²SCAN's, and its conduction-band bottom 0.28 eV above r²SCAN's, whose gap is 2.25 eV with the supercell's settings. These values leave out spin–orbit coupling, which narrows the ground state's gap by 0.06 eV. Unless it is said below, a deep level stays put while those edges move, so its depth changes by that edge's shift.", "At a charge of −5, its 6 nearest O (at first 1.99 Å away) move about 0.2 Å outwards. At a charge of −3, with two unpaired electrons and 65% of the atoms' spin on two Ag and four O, its 6 nearest O (at first 1.99 Å away) move about 0.2 Å outwards. At a charge of −2, with one unpaired electron and 49% of the atoms' spin on one Ag and one O, its 6 nearest O (at first 1.99 Å away) move about 0.2 Å outwards. At a charge of −1, its 6 nearest O (at first 1.99 Å away) move about 0.2 Å outwards. At a charge of +3, with four unpaired electrons, its 6 nearest O (at first 1.99 Å away) move about 0.15 Å outwards.", "By these energies the crystal can't form from O₂ at 1000 K and 1 bar (−1.10 eV for O), so the growth that needs the least of that gas is taken, whether or not it is the best.", "At a charge of −3 or above, the vacancy's holes can bond the anions around it in many ways. So further starting structures brought those anions together, or moved one towards the empty site. The most promising new structures, if any, were also relaxed in r²SCAN, and count where it finds them clearly lower. A still lower one isn't ruled out. The spin isn't settled, since with two unpaired electrons the charge of −1 lies only about 0.05 eV higher than with none; and with three unpaired electrons the charge of −2 lies only about 0.03 eV higher than with one. At a charge of −5 the correction for the cell's size is 1.3 eV. It takes the charge as a point, and hasn't been tested here at so high a charge, so what rests on that state is less sure than usual.", "This method gives each carrier all of its band edge's move from r²SCAN to HSE06, or none of it, though a carrier may really take a part. Carriers that several atoms near the defect share are given none, which may leave the calculated state too low at a charge of +3, +2, +1, 0, −1, −2, −3 and −4. So the energy at a charge of +3, +2, +1, 0, −1, −2, −3 or −4 turns on that, and isn't settled. That leaves the list of stable charges and the levels (+3/−1), (−1/−2), (−2/−3) and (−3/−5) unsettled.", "With the Fermi level near enough to the conduction-band bottom its energy is below zero, so it would form until it had pushed the Fermi level back.", "Each charge's spin was chosen at a k-point that splits degenerate levels, and in PBEsol unless another came close there, so a higher one may be the true one. In such a compound of Ta, HSE06's gap may be too wide as well as too narrow, and the levels' depths err with it. The edges' error also passes into the formation energies of charged states, and of those with a shallow or localised carrier.", "Separate calculations, on this crystal or similar ones, suggest that, at a charge of 0, −2, −3, −4 or −5, the vacancy may have a lower structure than this search found, in which an atom of another element has left its own site for the empty one. So the values that this is estimated to change most aren't given, and others may be off by some tenths of an eV. The other values and notes are for the structures that were found, which may persist behind a barrier that wasn't calculated."], "on_the_method": {"known_error": "This sort of defect wasn't checked systematically, but donors' levels deeper than 0.1 eV were 0.4 eV from measured ones on average, and anion vacancies' 0.6 eV; formation energies were 0.5 eV off for Schottky and Frenkel pairs, nearly all in halides, and a like calculation of neutral oxygen vacancies was 0.8 eV off."}}, "run_times": {"this_property": ["Our DFT code, HSE06 single point with band energies (10 atoms, 4×4×4 k-mesh, bands at 2 k-points): 22 s on 16 vCPUs (AMD EPYC).", "Our DFT code, r²SCAN single point with band energies (10 atoms, 196 k-points, bands at 4 k-points): 9 s on 4 vCPUs (AMD EPYC).", "Our DFT code, r²SCAN DFPT Γ-point phonons, permittivity and Born charges with their ground state (10 atoms, 5×5×5 k-mesh, further k-points of its own for the field's response): 20 s on 16 vCPUs (AMD EPYC).", "Our DFT code, r²SCAN DFPT Γ-point phonons with their ground state (10 atoms, 8×8×8 k-mesh): 35 s on 16 vCPUs (AMD EPYC).", "pydefect, finite-size charge corrections, 84 runs: 1 to 4 s each on 4 vCPUs, summing to 3.0 min.", "Its runs, timed or not, include those on the perfect crystal, and any on an element, but not those behind its hull of competing phases."]}}